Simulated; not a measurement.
{"formula": "La2PdGa7", "space_group": "P-4m2", "property": "Bader charges", "method": {"name": "r²SCAN, with Bader's analysis of the density", "program": "our DFT code", "known_error": "In our tests on over 100 crystals, our DFT code's and VASP's mean charges of an element differed by 0.01 e in the median, and by about 0.3 e at most, in perchlorates, where our DFT code's match a calculation with all the electrons."}, "notes": ["Sites are numbered by element in the order of the structure's list, and are given only where an element's atoms differ by 0.05 e or more.", "A Bader charge is not an oxidation state: in a salt it's usually smaller, and in an alloy it also counts how the atoms share the space.", "Our own script averages the atoms' charges, and gives any maximum of the density on a bond between two like atoms of a non-metal or metalloid to those atoms.", "Electrons between the atoms, as in an electride, count as an atom's unless the density has a maximum there."], "caution": "The crystal's structure or ground state is in some doubt; see the notes after the results.", "structure": {"cell": {"a": 4.358, "c": 10.5}, "sites": [["La", "2g", 0, 0.5, 0.2483], ["Pd", "1a", 0, 0, 0], ["Ga", "1b", 0.5, 0.5, 0], ["Ga", "1c", 0.5, 0.5, 0.5], ["Ga", "1d", 0, 0, 0.5], ["Ga", "2g", 0, 0.5, 0.6352], ["Ga", "2g", 0, 0.5, 0.8735]], "relaxed_in": "r²SCAN", "starting_structure": "a calculated one from the Alexandria database"}, "values": {"mean_charges_e": {"La": 1.48, "Pd": -0.9, "Ga": -0.29}, "charges_of_unlike_sites_e": {"Ga1": -0.16, "Ga2": -0.28, "Ga3": -0.26, "Ga4": -0.46, "Ga5": -0.22}, "mean_basin_volumes_Å3": {"La": 22.9, "Pd": 21.6, "Ga": 18.8}}, "ground_state": {"method": "r²SCAN", "program": "our DFT code", "energy_above_hull_meV_per_atom": 24, "magnetic_order": "none"}, "notes_on_the_results": {"notes": ["The remaining notes are on the crystal's structure and ground state.", "The crystal lies 24 meV per atom above another structure of this formula, one built by analogy with a form of Ce₂PdGa₇, in space group P4mm."]}, "run_times": {"this_property": ["Our DFT code, r²SCAN single point with Bader charges (10 atoms, 432 k-points): 42 s on 4 vCPUs (AMD EPYC)."]}}